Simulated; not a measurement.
{"formula": "YScCuGa", "space_group": "F-43m", "property": "optical response and colour of a metal", "method": {"name": "r²SCAN", "program": "dft", "known_error": "In our tests on 21 metals, its reflectance near 633 nm missed the measured one by 4 percentage points in the median, but by 19 to 28 in copper, TiN and AuAl₂, and in an earlier test by 38 in VN."}, "notes": ["The spectrum is that of independent particles, without local fields or spin–orbit coupling. The free electrons' damping isn't calculated, but taken as 0.1 eV. The transitions between bands are smeared by 0.1 eV, and their lifetimes, which would smooth peaks and dips, are left out.", "A reflectance is a flat surface's at normal incidence, and the colour is that of its mirror reflection in daylight. They and ε are means over polarisations. The film is free-standing and has that mean ε, and the sunlight is AM1.5G. The sphere is far smaller than the wavelength, and a value for a range is a mean over photon energy. The dip is the lowest clear local minimum from 390 to 750 nm, and its place is only rough.", "r²SCAN puts the filled d bands of Cu too high, so any transitions from them begin too low, in a true metal by some tenths of an eV.", "The lowest plasmon is taken as the first energy at which ε₁ rises through zero with an ε₂ under 2, or under 5 if that zero is sharp. The strongest peak of energy loss can lie far higher. Over 8 eV ε₁ often grazes zero, so the plasmon can be many eV wide, and another zero could have counted. Its energy hasn't been tested against measurement."], "structure": {"cell": {"a": 6.834}, "sites": [["Y", "4a", 0, 0, 0], ["Sc", "4b", 0.5, 0.5, 0.5], ["Cu", "4c", 0.25, 0.25, 0.25], ["Ga", "4d", 0.75, 0.75, 0.75]], "relaxed_in": "r²SCAN", "starting_structure": "a calculated one from the Alexandria database"}, "values": {"unscreened_plasma_energy_of_free_electrons_eV": 3.23, "lowest_plasmon_eV": 13.26, "interband_onset_eV": null, "reflectance_percent": {"450 nm": 43, "550 nm": 45, "633 nm": 51, "650 nm": 52}, "permittivity_at_633_nm": {"ε1": -0.58, "ε2": 16}, "dip_in_reflectance": {"wavelength_nm": 480, "reflectance_percent": 40}, "interband_ε2": {"0.5 eV": 51, "0.75 eV": 42, "1 eV": 17, "1.25 eV": 16, "1.5 eV": 21, "2 eV": 15, "3 eV": 12, "5 eV": 7.5}, "plasmonic_quality_−ε1/ε2_at_633_nm": 0.04, "colour_CIELAB": {"L*": 73, "a*": 4, "b*": 4, "C*": 6}, "sunlight_absorbed_by_an_opaque_piece_percent": 49, "daylight_through_a_10_nm_film_percent": 33, "absorption_of_a_small_sphere_in_water_um2_per_um3": {"400 to 700 nm": 16, "700 to 1350 nm": 6.4}, "mean_interband_ε2_from_800_to_2500_nm": 29}, "ground_state": {"method": "r²SCAN", "program": "dft", "energy_above_hull_meV_per_atom": 61, "magnetic_order": "none"}, "notes_on_the_results": {"notes": ["The mean ε₁ first rises through zero at 0.41 eV, but with an ε₂ of 40 that is too damped to count as a plasmon. The lowest zero that is sharp, or has little loss, is the plasmon at 13.26 eV.", "Up to 8 eV, the mean ε₂ of the transitions between bands has local peaks of 66 at 0.6 eV, 23 at 1.6 eV and 16 at 3.5 eV. It is already over 1 at 0.3 eV, the lowest energy that is looked at, so no onset is given. A clear window, in which it stays under 1 just above the plasmon, is looked for only where the plasmon lies under 5 eV.", "The absorption of a small sphere of it in water has no strong, clear peak between 0.5 and 5 eV, but rises to 68 μm² per μm³ by 5 eV. The sphere's plasmon needs ε₁ near −3.5 and a small ε₂."]}, "run_times": {"this_property": ["r²SCAN single point with independent-particle optics (4 atoms, 9×9×9 k-mesh, 62 bands, k·p interpolation between the k-points): 30 s on 4 vCPUs (AMD EPYC)."]}}